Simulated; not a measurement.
{"formula": "MgBi2", "space_group": "I4/mmm", "property": "electric field gradients and quadrupole couplings", "method": {"name": "r²SCAN+rVV10", "program": "dft", "known_error": "In our tests on 74 crystals, 83 quadrupole couplings of various elements lay typically 10% from the measured ones, and within 25% four times in five, though small ones can be far off."}, "notes": ["The gradients are for atoms at rest. Vzz is the tensor's principal value of largest size. A coupling is the size of eQVzz/h, for the isotope's tabulated quadrupole moment Q (Stone, IAEA, INDC(NDS)-0833, 2021, and for Bi arXiv:2503.19488). The gradients are calculated with harder PAW data than usual, which can change the gradients at elements other than Bi by about a tenth.", "Spin–orbit coupling is left out, which can move the gradients at and beside Bi. In our tests it moved some heavy elements' by next to nothing, and Bi's in Bi₂Se₃ by over half."], "caution": "Some of these results are doubtful; see the notes after them.", "values": {"sites": {"Mg": {"Vzz_1e21_V_per_m2": 0.29, "asymmetry": 0.0, "isotope": "25Mg", "quadrupole_coupling_size_MHz": 1.4, "highest_NQR_line_MHz": 0.42}, "Bi": {"Vzz_1e21_V_per_m2": 30.1, "asymmetry": 0.0, "Vzz_axis": "along c (towards a neighbouring Bi)", "isotope": "209Bi", "quadrupole_coupling_size_MHz": 307, "highest_NQR_line_MHz": 51.2}}}, "structure": {"cell": {"a": 3.782, "c": 11.992}, "sites": [["Mg", "2a", 0, 0, 0], ["Bi", "4e", 0, 0, 0.3666]], "relaxed_in": "r²SCAN+rVV10", "starting_structure": "a calculated one from the Alexandria database"}, "ground_state": {"method": "r²SCAN+rVV10", "program": "dft", "energy_above_hull_meV_per_atom": 142, "magnetic_order": "none"}, "notes_on_the_results": {"notes": ["By Löwdin's projections, Bi's p orbital along the axis of Vzz holds 1.05 electrons, and the two across it 1.28 each on average. These counts move charge from anions to cations, so they compare only between sites with like neighbours, and to about 0.03 electron. In our tests such counts followed large changes of a gradient, but not always those of about 10%.", "At Mg, a coarser mesh of k-points may change the gradient by up to a quarter, or by 0.04 × 10²¹ V/m² where it is small.", "The remaining notes are on the crystal's structure and ground state.", "Another structure of this formula, one from the Materials Project in space group C2/m, lies 31 meV per atom below the crystal."]}, "run_times": {"this_property": ["r²SCAN+rVV10 single point with electric field gradients (3 atoms, 11,979 k-points, 800 eV cutoff): 27 s on 16 vCPUs (Intel Xeon).", "r²SCAN+rVV10 single point with electric field gradients (3 atoms, 4,608 k-points, 800 eV cutoff): 44 s on 4 vCPUs (Intel Xeon).", "r²SCAN+rVV10 single point (3 atoms, 2,700 k-points): 21 s on 4 vCPUs (Intel Xeon).", "Together these used 12 vCPU-minutes."]}}